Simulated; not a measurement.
{"formula": "Y4Ni2InSi4", "space_group": "C2/m", "property": "Bader charges", "method": {"name": "r²SCAN, with Bader's analysis of the density", "program": "our DFT code", "known_error": "In our tests on over 100 crystals, our DFT code's and VASP's mean charges of an element differed by 0.01 e in the median, and by about 0.3 e at most, in perchlorates, where our DFT code's match a calculation with all the electrons."}, "notes": ["Sites are numbered by element in the order of the structure's list, and are given only where an element's atoms differ by 0.05 e or more.", "A Bader charge is not an oxidation state: in a salt it's usually smaller, and in an alloy it also counts how the atoms share the space.", "Our own script averages the atoms' charges, and gives any maximum of the density on a bond between two like atoms of a non-metal or metalloid to those atoms.", "Electrons between the atoms, as in an electride, count as an atom's unless the density has a maximum there."], "values": {"mean_charges_e": {"Y": 1.6, "Ni": -0.78, "In": -0.65, "Si": -1.04}, "charges_of_unlike_sites_e": {"Si1": -1.14, "Si2": -0.95}, "mean_basin_volumes_Å3": {"Y": 15.6, "Ni": 16.0, "In": 27.9, "Si": 21.9}}, "structure": {"cell": {"a": 15.284, "b": 4.175, "c": 6.939, "beta": 108.71}, "sites": [["Y", "4i", 0.345, 0, 0.0617], ["Y", "4i", 0.4095, 0, 0.6131], ["Ni", "4i", 0.2137, 0, 0.6473], ["In", "2a", 0, 0, 0], ["Si", "4i", 0.0637, 0, 0.655], ["Si", "4i", 0.2105, 0, 0.2885]], "relaxed_in": "r²SCAN", "starting_structure": "a calculated one, made by putting other elements into a structure from the Materials Project or the Crystallography Open Database and relaxing it with the learned potential PET-OMat"}, "ground_state": {"method": "r²SCAN", "program": "our DFT code", "energy_above_hull_meV_per_atom": 5, "magnetic_order": "none"}, "run_times": {"this_property": ["Our DFT code, r²SCAN single point with Bader charges (11 atoms, 432 k-points): 24 s on 16 vCPUs (AMD EPYC)."]}}